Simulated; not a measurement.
{"formula": "C22H22Ag2N8O6S2", "space_group": "P-1", "property": "orbital make-up of the electronic states", "method": {"name": "r²SCAN+rVV10, with Löwdin's projections of the states", "program": "our DFT code", "known_error": "In our tests on 61 crystals, our DFT code and VASP agreed within 0.05 eV on a centre and 1 point on a share nine times in ten, but another choice of orbitals often changes a share by 10 to 60% of itself, and typically moves a centre by 0.1 eV, or by 0.3 for an early metal's d and 0.7 for a metal's p."}, "notes": ["Our DFT code projects the states on free atoms' orbitals, made orthogonal by Löwdin's method, and our own script averages over energy, so counts and shares are approximate.", "A shell's centre is the mean energy of the middle 80% of its filled states, over all its element's atoms, and its marks are the means around their 10% and 90% points. Its count includes its share of the bonds, so a formally empty shell has one too.", "Energies are from the valence-band top, and states are counted down to −12 eV. A shell may have gaps between its marks, so its centre is a mean and needn't be a level. Weight in a distant band can pull a mark far out, and the centre too.", "The shares of the highest filled and the lowest empty state are means over any states that are degenerate with them. Those within 0.3 eV can differ, since a flatter band nearby can outweigh that state.", "The rest of the states lies in shells that aren't named, such as most elements' outer s, or in no orbital, as between the atoms. Most metals' empty p shells aren't projected on, so their neighbours' counts and shares take in part of that weight.", "The remaining notes are on the crystal's structure and ground state.", "r²SCAN+rVV10 puts Cu's and Ag's filled d levels too high, so such a compound's gap is typically 0.6 to 1.1 eV too narrow, and can close."], "caution": "Some of these results are doubtful; see the notes after them.", "structure": {"cell": {"a": 8.431, "b": 8.784, "c": 10.114, "alpha": 63.76, "beta": 77.18, "gamma": 67.69}, "sites": [["Ag", "2i", 0.2237, 0.4576, 0.2207], ["C", "2i", 0.0171, 0.9684, 0.4422], ["C", "2i", 0.1048, 0.092, 0.5798], ["C", "2i", 0.1422, 0.4817, 0.6114], ["C", "2i", 0.1479, 0.2983, 0.8419], ["C", "2i", 0.174, 0.9701, 0.3537], ["C", "2i", 0.2546, 0.0903, 0.4923], ["C", "2i", 0.2295, 0.696, 0.8472], ["C", "2i", 0.2894, 0.0288, 0.379], ["C", "2i", 0.3077, 0.3705, 0.6346], ["C", "2i", 0.3855, 0.6101, 0.7952], ["C", "2i", 0.4325, 0.7583, 0.8979], ["O", "2i", 0.0859, 0.9536, 0.1274], ["O", "2i", 0.2987, 0.6924, 0.2871], ["O", "2i", 0.3706, 0.963, 0.1184], ["N", "2i", 0.0431, 0.4354, 0.7419], ["N", "2i", 0.2622, 0.7892, 0.9111], ["N", "2i", 0.3082, 0.2554, 0.7806], ["N", "2i", 0.4887, 0.3497, 0.1727], ["H", "2i", 0.0793, 0.1388, 0.6674], ["H", "2i", 0.0899, 0.5897, 0.511], ["H", "2i", 0.1125, 0.2249, 0.9553], ["H", "2i", 0.1012, 0.702, 0.841], ["H", "2i", 0.173, 0.8684, 0.9604], ["H", "2i", 0.347, 0.1368, 0.51], ["H", "2i", 0.4073, 0.0294, 0.3099], ["H", "2i", 0.4164, 0.1621, 0.8346], ["H", "2i", 0.4231, 0.3662, 0.5625], ["H", "2i", 0.417, 0.5229, 0.7383], ["H", "2i", 0.4931, 0.8145, 0.9402], ["S", "2i", 0.236, 0.8873, 0.2114]], "relaxed_in": "r²SCAN+rVV10", "starting_structure": "a measured one from the Crystallography Open Database"}, "values": {"filled_shells": {"Ag 4d": {"electrons_per_atom": 9.8, "centre_eV": -1.89, "lower_mark_eV": -3.6, "upper_mark_eV": -0.7}, "C 2p": {"electrons_per_atom": 2.8, "centre_eV": -5.04, "lower_mark_eV": -9.9, "upper_mark_eV": -0.7}, "O 2p": {"electrons_per_atom": 4.9, "centre_eV": -3.38, "lower_mark_eV": -7.1, "upper_mark_eV": -1.2}, "N 2p": {"electrons_per_atom": 3.6, "centre_eV": -5.5, "lower_mark_eV": -10.4, "upper_mark_eV": -1.8}, "H 1s": {"electrons_per_atom": 0.7, "centre_eV": -6.9, "lower_mark_eV": -10.4, "upper_mark_eV": -4.3}, "S 3p": {"electrons_per_atom": 1.5, "centre_eV": -7.03, "lower_mark_eV": -11.0, "upper_mark_eV": -4.7}}, "shares_within_0.3_eV_of_the_valence_band_top_percent": {"Ag 4d": 40, "C 2p": 24, "N 2p": 13, "O 2p": 6, "the rest": 17}, "shares_within_0.3_eV_of_the_conduction_band_bottom_percent": {"C 2p": 89, "O 2p": 3, "S 3p": 1, "Ag 4d": 1, "N 2p": 1, "H 1s": 1, "the rest": 5}, "shares_of_the_highest_filled_state_percent": {"Ag 4d": 42, "C 2p": 20, "N 2p": 14, "O 2p": 6, "the rest": 17}, "shares_of_the_lowest_empty_state_percent": {"C 2p": 90, "O 2p": 3, "S 3p": 1, "Ag 4d": 1, "the rest": 5}}, "ground_state": {"method": "r²SCAN+rVV10", "program": "our DFT code", "energy_above_hull_meV_per_atom": 224, "magnetic_order": "none"}, "notes_on_the_results": {"notes": ["What a shell has below the lowest energy that is counted, as in the 2s bands of N, O and F, is left out, so its count can be short. That limit may run through a band here, so the marks and centres of N 2p, H 1s and S 3p may depend on it.", "The remaining notes are on the crystal's structure and ground state.", "Its volume ends 7% smaller than in the measured structure from which it began. The calculation leaves out thermal and zero-point expansion."]}, "run_times": {"this_property": ["Our DFT code, r²SCAN+rVV10 single point with density of states (62 atoms, 48 k-points, 336-point k-mesh for the density of states): 4.7 min on 16 vCPUs (Intel Xeon)."]}}